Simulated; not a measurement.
{"formula": "Rb3KPd2As2", "space_group": "Pm", "property": "magnetic ground state among collinear orders", "method": {"name": "r²SCAN+rVV10", "program": "dft", "known_error": "On metals with no moment on V to Ni or in an f shell in our tests, it told rightly whether a magnet has a net moment or is an antiferromagnet in 4 of 7, gave moments to 7 of 18 that have no magnetic order, and made weak magnets' moments several times too large. Its competing phases and elements may have used any of our builds. Put on one zero, their energies agreed within 0.13 meV per atom in nine of ten, but about one magnetic run in fifty ended in another state."}, "notes": ["The moments are spins alone, and a site's is that within a sphere whose radius is about 0.4 of its atom's shortest bond.", "A label such as As1 counts that element's sites, in the structure's order.", "r²SCAN+rVV10 can give a metal moments that are too large, or that the real one lacks, and can choose the wrong order."], "caution": "Some of these results are doubtful; see the notes after them.", "values": {"magnetic_order": "ferromagnetic", "kind_of_order_is_decided_in_this_method": false, "net_moment_μB_per_formula_unit": 1.05, "magnetisation_T": 0.052, "site_moments_μB": {"Pd": 0.16, "As1": 0.14, "As2": 0.11}, "spin_polarisation_at_fermi_level_percent": -42, "list_of_orders": [{"order": "parallel spins", "energy_meV_per_magnetic_atom": 0}, {"order": "spins opposed in all of the Pd–Pd pairs at 2.91 Å, none at 2.94 Å and none of the As1–Pd pairs at 5.66 Å", "energy_meV_per_magnetic_atom": 13.2}, {"order": "spins opposed in all of the Pd–Pd pairs at 2.91 Å, none at 2.94 Å and all of the As1–Pd pairs at 5.66 Å", "energy_meV_per_magnetic_atom": 14.0}]}, "structure": {"cell": {"a": 6.325, "b": 5.851, "c": 6.561, "beta": 104.84}, "sites": [["Rb", "1a", 0, 0, 0], ["Rb", "1a", 0.3481, 0, 0.6637], ["Rb", "1b", 0.0626, 0.5, 0.3512], ["K", "1b", 0.7142, 0.5, 0.6814], ["Pd", "2c", 0.5359, 0.2515, 0.176], ["As", "1a", 0.7715, 0, 0.4312], ["As", "1b", 0.2933, 0.5, 0.9222]], "relaxed_in": "r²SCAN+rVV10", "starting_structure": "a calculated one from the Open Quantum Materials Database"}, "ground_state": {"method": "r²SCAN+rVV10", "program": "dft", "energy_above_hull_meV_per_atom": 2}, "notes_on_the_results": {"notes": ["By their coarse meshes of k-points, the list's energies can be several meV off.", "The polarisation is averaged over about 0.1 eV, and is negative since it favours the minority spin.", "The magnetic order is undecided, since a rougher run with opposed spins, which are slight within the atomic spheres, ended near or below parallel spins and wasn't followed up. The values are for the lowest of the other states.", "No state is clearly lower than this one, of those found from 17 collinear starts. The list's distances and energies, per Pd, are from rougher runs with fewer k-points, on the structure relaxed from parallel spins. With the two compared states relaxed and with the full k-points, the best other state of short period (spins opposed in all of the Pd–Pd pairs at 2.91 Å, none at 2.94 Å and all of As1–Pd at 5.66 Å) lies 13.6 meV per Pd higher. An order that turns over less often, as with two layers up and two down, or unevenly, as with one spin in four, lies closer to parallel spins, at +12.7 meV per Pd with the full k-points, but isn't counted as the best other state. The list leaves out further states, from +14.5 up. One rougher run, whose opposed spins are slight within the atomic spheres, ended 1.9 meV per Pd above parallel spins, and isn't counted among the other states. So parallel spins may lead by less or not at all."]}}